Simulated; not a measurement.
{"formula": "BaCd2Sb2", "space_group": "P-3m1", "property": "relaxed structure and formation energy", "method": {"name": "r²SCAN+rVV10", "program": "dft"}, "notes": ["A learned potential took the relaxation's first steps, and DFT finished it. No distortion of lower symmetry was looked for, except any that an order of spins or orbitals brings, so the crystal may be unstable against one.", "The hull is built from a list of measured and predicted phases of these elements, in the same method. Most of those were relaxed by a learned potential and then loosely by DFT, which in a few left the potential's cell as it was.", "The formation energy is relative to bcc Ba, hcp Cd and rhombohedral Sb.", "The relaxed crystal is itself among the listed phases, one from the Materials Project.", "With spin–orbit coupling a gap in r²SCAN+rVV10 is usually too narrow, so it needn't be nearer the real one than the gap without."], "caution": "Some of these results are doubtful; see the notes after them.", "structure": {"cell": {"a": 4.789, "c": 8.084}, "sites": [["Ba", "1a", 0, 0, 0], ["Cd", "2d", "1/3", "2/3", 0.3688], ["Sb", "2d", "1/3", "2/3", 0.7369]], "relaxed_in": "r²SCAN+rVV10", "before_relaxation": {"source": "a calculated one from the Materials Project", "space_group": "P-3m1", "cell": {"a": 4.831, "c": 8.159}, "sites": [["Ba", "1a", 0, 0, 0], ["Cd", "2d", "1/3", "2/3", 0.3672], ["Sb", "2d", "1/3", "2/3", 0.7346]]}}, "values": {"formation_energy_eV_per_atom": -0.682, "energy_above_hull_meV_per_atom": 0, "cohesive_energy_eV_per_atom": 2.78, "band_gap_eV": 0.26, "gap_is_direct": false, "least_direct_gap_eV": 0.3, "density_g_per_cm3": 6.26, "volume_Å3_per_atom": 32.12, "magnetic_order": "none", "formation_energy_with_spin_orbit_eV_per_atom": -0.683, "band_gap_with_spin_orbit_eV": 0.0, "states_at_fermi_level_with_spin_orbit_per_eV_per_atom": 0.003, "dimensions_of_bonding": 3, "is_polar": false, "nearest_neighbours_Å": {"Cd–Sb": 2.89, "Ba–Sb": 3.49}, "neighbours": {"Ba": "6 Sb at 3.49 Å and 6 Cd at 4.07 Å", "Cd": "4 Sb (3 at 2.89 and 1 at 2.98 Å), 3 Cd at 3.48 Å and 3 Ba at 4.07 Å", "Sb": "4 Cd (3 at 2.89 and 1 at 2.98 Å) and 3 Ba at 3.49 Å"}, "lowest_mixture_of_other_formulas": [{"formula": "BaCdSb2", "space_group": "Imm2", "share_of_atoms": 0.8, "formation_energy_eV_per_atom": -0.779, "structure_is_from": "our own calculations"}, {"formula": "Cd", "share_of_atoms": 0.2}], "energy_above_that_mixture_meV_per_atom": -59}, "notes_on_the_results": {"notes": ["The values with spin–orbit coupling rest on a further run, with no atom moved. All the others leave it out. The states at the Fermi level that it has with the coupling are averaged over about 0.1 eV, and the mesh of k-points doesn't resolve so few.", "With a gap as narrow as this crystal's, r²SCAN+rVV10 can put the wrong valley lowest, as it does in Ge.", "Learned potentials relaxed some other structures of this formula and put them higher, and DFT didn't calculate them, so one may still be lower. The nearest is in space group Pnma, and is estimated to lie about 30 meV per atom higher.", "No moments survive from a start with parallel spins.", "The band gap is indirect, from Γ to a point near k = (0, 0, 0.19). At their nearest, the two edges' k-points lie 0.15 Å⁻¹ apart. The least direct gap lies at Γ. Here k is in the reciprocal axes of the conventional cell.", "With spin–orbit coupling any gap is at most 0.05 eV.", "In r²SCAN+rVV10, a gap as narrow as this crystal's is often half the real one, or less."], "on_the_method": {"known_error": "On compounds with a large volume per atom in our tests, it missed measured formation enthalpies by 0.06 eV per atom and volumes by 1.7% on average. Its competing phases and elements may have used any of our builds. Put on one zero, their energies agreed within 0.13 meV per atom in nine of ten, but about one magnetic run in fifty ended in another state."}}, "run_times": {"relaxation_and_ground_state": ["r²SCAN+rVV10 single point, 5 runs (5 atoms): from 5 s (81 k-points) to 9 s (288 k-points) on 4 vCPUs (AMD EPYC), summing to 34 s.", "r²SCAN+rVV10 relaxation (5 atoms, 144 k-points, 5 steps): 9 s on 4 vCPUs (AMD EPYC).", "r²SCAN+rVV10 single point with band energies, 3 runs (5 atoms, 196 k-points): from 6 s (bands at 13 k-points) to 11 s (bands at 125 k-points) on 4 vCPUs (AMD EPYC), summing to 24 s.", "r²SCAN+rVV10+SOC single point with band energies (5 atoms, 81 k-points, bands at 9 k-points): 11 s on 4 vCPUs (AMD EPYC).", "r²SCAN+rVV10+SOC single point with density of states (5 atoms, 144 k-points, 1,152-point k-mesh for the density of states): 42 s on 16 vCPUs (AMD EPYC).", "Together these used 16 vCPU-minutes."]}}